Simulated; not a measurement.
{"formula": "NiRh4ZnIn2", "space_group": "P4/mmm", "property": "band gap", "method": {"name": "HSE06, without phonons or spin–orbit coupling", "program": "dft", "known_error": "In our tests HSE06 closed several narrow gaps, of up to 0.3 eV, and an optical one of 0.75 eV. A zero can also be false where the real crystal has a lower symmetry."}, "notes": ["The remaining notes are on the crystal's structure and ground state.", "r²SCAN can give a metal moments that are too large, or that the real one lacks, and can choose the wrong order."], "structure": {"cell": {"a": 4.368, "c": 6.172}, "sites": [["Ni", "1a", 0, 0, 0], ["Rh", "4i", 0, 0.5, 0.247], ["Zn", "1d", 0.5, 0.5, 0.5], ["In", "1b", 0, 0, 0.5], ["In", "1c", 0.5, 0.5, 0]], "relaxed_in": "r²SCAN", "starting_structure": "a calculated one from the Open Quantum Materials Database"}, "values": {"band_gap_eV": 0.0}, "ground_state": {"method": "r²SCAN", "program": "dft", "energy_above_hull_meV_per_atom": 40, "band_gap_eV": 0.0, "magnetic_order": "ferromagnetic"}, "notes_on_the_results": {"notes": ["Neither spin has a gap at the Fermi level in HSE06."]}, "run_times": {"this_property": ["HSE06 single point with band energies (8 atoms, 108 k-points, bands at 8 k-points, spin-polarised): 4.9 min on 16 vCPUs (AMD EPYC).", "HSE06 single point (8 atoms, 108 k-points, spin-polarised): 3.0 min on 16 vCPUs (AMD EPYC).", "Together these used 2.1 vCPU-hours."]}}